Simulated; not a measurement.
{"formula": "K3NaRh2O6", "space_group": "C2/m", "property": "electric field gradients and quadrupole couplings", "method": {"name": "r²SCAN", "program": "dft", "known_error": "In our tests on 74 crystals, none a known magnet or with a U, 83 quadrupole couplings lay typically 10% from the measured ones, but small ones can be far off, and in four salts with nearly degenerate d orbitals Fe's Mössbauer splittings were mostly 1.6 to 3 times too large."}, "notes": ["The gradients are for atoms at rest. Vzz is the tensor's principal value of largest size. A coupling is the size of eQVzz/h, for the isotope's tabulated quadrupole moment Q (Stone, IAEA, INDC(NDS)-0833, 2021). A site's number counts its element's sites in the structure's order.", "The gradients are those of the magnetic state, whose order, uneven filling of the orbitals or slight distortion can give a site a gradient or an asymmetry that the structure's symmetry forbids. Where it makes a site's atoms differ, the largest is given. An NQR line leaves out the hyperfine field of that order, which would split it.", "The remaining notes are on the crystal's structure and ground state.", "Without a U, r²SCAN can turn an insulating oxide or halide with moments into a metal.", "r²SCAN can give a metal moments that are too large, or that the real one lacks, and can choose the wrong order."], "caution": "The crystal's structure or ground state is in some doubt; see the notes after the results.", "structure": {"cell": {"a": 5.533, "b": 9.581, "c": 6.18, "beta": 107.49}, "sites": [["K", "2a", 0, 0, 0], ["K", "4g", 0, 0.3418, 0], ["Na", "2d", 0, 0.5, 0.5], ["Rh", "4h", 0, 0.1669, 0.5], ["O", "4i", 0.1888, 0, 0.6763], ["O", "8j", 0.2464, 0.3139, 0.6794]], "relaxed_in": "r²SCAN", "starting_structure": "a calculated one from the Open Quantum Materials Database"}, "values": {"sites": {"K1": {"Vzz_1e21_V_per_m2": -7.19, "asymmetry": 0.13, "isotope": "39K", "quadrupole_coupling_size_MHz": 10.5, "highest_NQR_line_MHz": 5.25}, "K2": {"Vzz_1e21_V_per_m2": -6.24, "asymmetry": 0.12, "isotope": "39K", "quadrupole_coupling_size_MHz": 9.1, "highest_NQR_line_MHz": 4.56}, "Na": {"Vzz_1e21_V_per_m2": 1.39, "asymmetry": 0.12, "Vzz_axis": "at 65° to its shortest bond (to O)", "isotope": "23Na", "quadrupole_coupling_size_MHz": 3.48, "highest_NQR_line_MHz": 1.75}, "Rh": {"Vzz_1e21_V_per_m2": -6.75, "asymmetry": 0.09}, "O1": {"Vzz_1e21_V_per_m2": -8.98, "asymmetry": 0.68, "isotope": "17O", "quadrupole_coupling_size_MHz": 5.56, "highest_NQR_line_MHz": 1.55}, "O2": {"Vzz_1e21_V_per_m2": -8.83, "asymmetry": 0.66, "isotope": "17O", "quadrupole_coupling_size_MHz": 5.47, "highest_NQR_line_MHz": 1.53}}}, "ground_state": {"method": "r²SCAN", "program": "dft", "energy_above_hull_meV_per_atom": 3, "magnetic_order": "antiferromagnetic", "kind_of_order_is_decided_in_this_method": false}, "notes_on_the_results": {"notes": ["At K1, K2, Rh, O1 and O2, a coarser mesh of k-points may change the gradient by up to a quarter, or by 0.04 × 10²¹ V/m² where it is small.", "The remaining notes are on the crystal's structure and ground state.", "The magnetic order is undecided, since the lowest states are too close to rank with confidence.", "The ground state leaves out spin–orbit coupling, which is strong on Rh, and can change or remove the moments, and with them the order and any gap."]}, "run_times": {"this_property": ["r²SCAN single point with electric field gradients, 2 runs (24 atoms, spin-polarised): 94 s (288 k-points) and 5.1 min (720 k-points) on 16 vCPUs (Intel Xeon)."]}}